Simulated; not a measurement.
{"guest": "Cl", "face": "ZrSi₂(021)", "about": "Cl on the face and between the atoms under it. That bears on whether it gathers at the face of a growing film of ZrSi2, or is buried in it. The face was cut from the crystal with a = 3.70, b = 14.79, c = 3.67 Å, with Si outermost.", "coverage": "1 Cl atom in the cell, or 1.6 on each nm²", "method": "Plane-wave PAW DFT in VASP 6.6.1, with its usual datasets at 450 eV. rev-vdW-DF2 made the structures, from the proposals of the learned potential PET-MAD. RPBE, BEEF-vdW and r²SCAN+rVV10 are single points on those, with all lengths scaled to each one's own lattice. The face is an ideal one, in a small cell with no other defect, and energies are electronic unless they say otherwise. The slab is Zr16Si32, 12.2 Å thick with its lowest 16 atoms held, in a cell of 0.61 nm² by 25.7 Å. Its k-mesh is 3×3 for structures and 4×5 shifted for energies, which are extrapolated from a Gaussian smearing of 0.2 eV, and have a dipole correction. The slab's runs have no spin, and each state was tested for a magnet from one start in rev-vdW-DF2. Against rev-vdW-DF2's, lengths are +0.7% in RPBE, +0.0% in BEEF-vdW, -0.2% in r²SCAN+rVV10. A depth is measured from the surface that a ball of radius 4 Å traces as it rolls over the film's nuclei. An atom is on the face where that is negative, shallow down to 2.58 Å, and deep from there to 5.16 Å.", "search": "PET-MAD relaxed 224 starts of the atom, on the face and under it, and found 15 minima that leave the other atoms on their sites. DFT relaxed the lowest few of each zone. A zone's state is the lowest that ended there. Any structure in which whole planes of the film had slid was set aside, even if lower, since these values are for the unfaulted film. PET-MAD then tried 96 bands between near minima, and 48 pushes of the atom. A top is the highest saddle that DFT converged on the lowest route that was found between two states, and was followed down on both sides. A route may begin at any site on the face whose depth is less than −0.8 Å, since moves along the face are taken to be easier. A lower state or route may exist, and a hop this near the face needn't have the bulk's barrier. Last, as a test, each buried state with a film atom over 0.6 Å off its clean site was shaken at random, by about 0.08 Å an atom, and relaxed again. One such shake can miss an unstable state.", "known_errors": ["Our check against measurements, mostly quoted ones, had only lone atoms in pure metals, with no halogen and only two on a lattice site. It added the interstitials' zero-point energies. For the deepest H's energy against the enthalpy of solution in the bulk, in 14 cases (H), rev-vdW-DF2 was off by a mean 0.11 eV (24% of their mean size), and by 21% in the changes between them, which met our mark. The first figure is 42% in RPBE, 52% in BEEF-vdW and 23% in r²SCAN+rVV10. For the face's state against the deepest, beside the enthalpy of segregation, in 15 cases (C, S, Si and H), rev-vdW-DF2 was off by a mean 0.29 eV (23% of their mean size), and by 56% in the changes between them, which missed our mark. The first figure is 25% in RPBE, 25% in BEEF-vdW and 30% in r²SCAN+rVV10. Those on a lattice site were off by 0.70 eV (50%) and 0.75 eV (79%), against measurements that we had marked beforehand as weak.", "For the barriers against measured ones, most of which are of diffusion in the bulk and were set beside the inner hop's, in 15 cases (C, H, N and O), rev-vdW-DF2 was off by a mean 0.24 eV (18% of their mean size), and by 34% in the changes between them, which missed our mark. The first figure is 17% in RPBE, 19% in BEEF-vdW and 19% in r²SCAN+rVV10.", "In random samples, the differences between a case's states and tops moved by a mean 0.01 eV (1% of their mean size) and at most 0.10 eV, in 174 cases, with two more k-points each way in rev-vdW-DF2. Lone atoms' formation energies then moved by a mean 0.01 eV (1% of their mean size) and at most 0.14 eV, in 171 cases. The Bader charges' grid wasn't tested.", "Our DFT code, a second code with its own datasets, differed on the energies between states and tops by a mean 0.02 eV (1% of their mean size) and at most 0.14 eV, in 122 cases, and in r²SCAN+rVV10 by a mean 0.02 eV (1% of their mean size) and at most 0.15 eV, in 122 cases. It didn't repeat the formation energies.", "On lattice sites, a larger slab moved those differences in rev-vdW-DF2 by a mean 0.11 eV (13% of their mean size) and at most 0.53 eV, in 18 cases, and the formation energies by a mean 0.09 eV (5% of their mean size) and at most 0.59 eV, in 20 cases.", "Between the atoms, a larger slab moved those differences in rev-vdW-DF2 by a mean 0.08 eV (4% of their mean size) and at most 0.37 eV, in 9 cases, and the formation energies by a mean 0.05 eV (4% of their mean size) and at most 0.20 eV, in 9 cases.", "With three times the starts, on the same potential, 1 of 119 states and 1 of 15 tops were new or over 0.05 eV lower."], "states": {"on the face": {"formation_energy_eV": {"from": "HCl less ½ H2, in the gas", "rev-vdW-DF2": -1.59, "RPBE": -1.14, "BEEF-vdW": -1.44, "r²SCAN+rVV10": -1.63, "range": "0.49 eV, 34% of their mean size", "signs": "agree"}, "in_rev-vdW-DF2": {"depth_Å": -2.16, "height_over_the_clean_face's_outermost_atoms_Å": 1.15, "nearest_neighbours_Å": {"Si": [2.2], "Zr": [2.68]}, "bader_charge_e": -0.72, "largest_move_of_a_film_atom_Å": 0.29, "strain_energy_of_the_film_without_its_guests_on_the_structures_mesh_eV": 0.16, "wavenumbers_cm-1": "95 149 274", "it_and_its_neighbours_Å": "Cl 0.00 0.00 1.15; Si -1.27 -0.29 -0.63; Zr 1.47 0.32 -1.08"}}, "shallow": {"formation_energy_eV": {"from": "HCl less ½ H2, in the gas", "rev-vdW-DF2": 4.06, "RPBE": 4.66, "BEEF-vdW": 4.51, "r²SCAN+rVV10": 4.36, "range": "0.60 eV, 14% of their mean size", "signs": "agree"}, "energy_over_that_on_the_face_eV": {"rev-vdW-DF2": 5.65, "RPBE": 5.8, "BEEF-vdW": 5.95, "r²SCAN+rVV10": 5.99, "range": "0.34 eV, 6% of their mean size", "signs": "agree"}, "in_rev-vdW-DF2": {"depth_Å": 2.28, "height_over_the_clean_face's_outermost_atoms_Å": -3.04, "nearest_neighbours_Å": {"Zr": [2.41, 2.47, 2.47], "Si": [2.59, 2.69, 2.9, 2.93]}, "bader_charge_e": -0.87, "largest_move_of_a_film_atom_Å": 1.21, "strain_energy_of_the_film_without_its_guests_on_the_structures_mesh_eV": 3.83, "wavenumbers_cm-1": "176 319 382", "it_and_its_neighbours_Å": "Cl 0.00 0.00 -3.04; Zr 1.64 0.49 -4.74; Zr -2.09 -0.38 -4.31; Zr -0.31 0.09 -0.59; Si 0.90 -2.35 -2.41; Si -0.18 2.60 -2.38; Si -1.57 -2.25 -2.09; Si 2.60 0.70 -1.88"}}, "deep": {"formation_energy_eV": {"from": "HCl less ½ H2, in the gas", "rev-vdW-DF2": 5.91, "RPBE": 6.59, "BEEF-vdW": 6.48, "r²SCAN+rVV10": 6.42, "range": "0.68 eV, 11% of their mean size", "signs": "agree"}, "energy_over_that_on_the_face_eV": {"rev-vdW-DF2": 7.5, "RPBE": 7.72, "BEEF-vdW": 7.92, "r²SCAN+rVV10": 8.05, "range": "0.55 eV, 7% of their mean size", "signs": "agree"}, "in_rev-vdW-DF2": {"depth_Å": 4.52, "height_over_the_clean_face's_outermost_atoms_Å": -5.4, "nearest_neighbours_Å": {"Si": [2.1], "Zr": [2.39, 2.43, 2.45]}, "bader_charge_e": -1.05, "largest_move_of_a_film_atom_Å": 0.84, "strain_energy_of_the_film_without_its_guests_on_the_structures_mesh_eV": 4.18, "wavenumbers_cm-1": "311 367 408", "it_and_its_neighbours_Å": "Cl 0.00 0.00 -5.40; Si -0.42 2.05 -5.45; Zr -1.57 -1.14 -4.00; Zr 0.22 -0.63 -7.73; Zr 2.25 -0.05 -4.42"}}}, "barriers": {"rates": "By transition-state theory for one atom, at kT/h over the highest in free energy of the top and the two states, with no tunnelling or count of equivalent paths. Only that atom vibrates, harmonically and as in rev-vdW-DF2, with modes under 50 cm⁻¹ raised to that. At a top it has the two modes across its own motion.", "°C": [200, 300, 400], "from the face to the shallow state": "Unknown, which doesn't show that it's high. On DFT's path whole planes of the film slid sideways.", "from the shallow state to the deep state": {"route": "PET-MAD's route has 4 saddles, of which DFT tried the highest 2.", "inward": {"no_single_barrier_or_rate": "In rev-vdW-DF2 on the structures' mesh, the route passes a minimum 2.23 eV under this state, at a depth of 2.2 Å, from which it has to climb 4.54 eV. That minimum would hold the atom, and the top's height wouldn't give the time that this way takes.", "top_over_this_state_eV": {"rev-vdW-DF2": 2.28, "RPBE": 2.33, "BEEF-vdW": 2.38, "r²SCAN+rVV10": 2.56, "range": "0.28 eV, 12% of their mean size"}}, "outward": {"no_single_barrier_or_rate": "Past its top, the route falls to a minimum 2.23 eV under the state that it leads to, at a depth of 2.2 Å, in rev-vdW-DF2 on the structures' mesh. That minimum would hold the atom, and the top's height wouldn't give the time that this way takes.", "top_over_this_state_eV": {"rev-vdW-DF2": 0.43, "RPBE": 0.41, "BEEF-vdW": 0.41, "r²SCAN+rVV10": 0.5, "range": "0.09 eV, 21% of their mean size"}}, "top_in_rev-vdW-DF2": {"depth_Å": 4.33, "height_over_the_clean_face's_outermost_atoms_Å": -5.21, "nearest_neighbours_Å": {"Si": [2.14], "Zr": [2.39, 2.41, 2.49]}, "bader_charge_e": -1.06, "largest_move_of_a_film_atom_Å": 1.02, "strain_energy_of_the_film_without_its_guests_on_the_structures_mesh_eV": 4.47, "wavenumbers_cm-1": "326 366", "it_and_its_neighbours_Å": "Cl 0.00 0.00 -5.21; Si -1.26 1.58 -5.90; Zr 2.25 -0.11 -4.42; Zr -1.65 -1.25 -3.99; Zr 0.16 -0.59 -7.63"}, "minima_on_its_two_sides_in_rev-vdW-DF2": {"outer": {"is": "with one of the film's atoms moved by over 1.5 Å", "depth_Å": 2.18, "eV_against_the_top_on_the_structures_mesh": -4.54}, "inner": {"is": "deep", "depth_Å": 4.59, "eV_against_the_top_on_the_structures_mesh": -0.39}}}}, "doubts": ["Some of these results are doubtful; see the notes after them."], "notes_on_the_results": {"doubts": ["The shallow state has one of the film's atoms 1.2 Å off its site, so its energy includes that rearrangement.", "The shallow state isn't the lowest that was found. A structure with one of the film's atoms moved by over 1.5 Å lies 3.07 eV lower, in rev-vdW-DF2 on the structures' mesh, and such structures weren't sought for themselves.", "The deep state isn't the lowest that was found. A structure with one of the film's atoms moved by over 1.5 Å lies 4.35 eV lower, in rev-vdW-DF2 on the structures' mesh, and such structures weren't sought for themselves.", "The top before the deep state is mainly a motion of other atoms than the one that goes in, so its prefactors are rough."]}, "run_times": ["rev-vdW-DF2 single points on a crystal at several volumes in VASP (6 atoms): 877 s on 16 vCPUs (AMD EPYC).", "RPBE single points on a crystal at several volumes in VASP (6 atoms): 248 s on 16 vCPUs (Intel Xeon).", "BEEF-vdW single points on a crystal at several volumes in VASP (6 atoms): 932 s on 16 vCPUs (Intel Xeon).", "r²SCAN+rVV10 single points on a crystal at several volumes in VASP (6 atoms): 2,069 s on 16 vCPUs (AMD EPYC).", "a search with the learned potential PET-MAD, 5 runs (48 to 49 atoms): 25 to 4,957 s each on 16 vCPUs (AMD EPYC).", "rev-vdW-DF2 relaxation of a slab in VASP, with the learned potential PET-MAD choosing the steps, 15 runs (48 to 49 atoms): 357 to 2,583 s each on 16 vCPUs (AMD EPYC, Intel Xeon).", "rev-vdW-DF2 single point on a slab in VASP, with Bader's charges by critic2, 6 runs (48 to 49 atoms): 344 to 806 s each on 16 vCPUs (AMD EPYC, Intel Xeon).", "RPBE, BEEF-vdW and r²SCAN+rVV10 single points on a slab in VASP, 5 runs (48 to 49 atoms): 1,363 to 3,327 s each on 16 vCPUs (AMD EPYC, Intel Xeon).", "rev-vdW-DF2 test for spin in VASP (48 atoms): 939 s on 16 vCPUs (AMD EPYC).", "rev-vdW-DF2 test for spin, force constants of a guest, and single point without it in VASP, 5 runs (49 atoms): 1,484 to 4,660 s each on 16 vCPUs (AMD EPYC, Intel Xeon).", "rev-vdW-DF2 search for a saddle in VASP, with the learned potential PET-MAD choosing the steps, 6 runs (49 atoms): 1,103 to 1,778 s each on 16 vCPUs (AMD EPYC, Intel Xeon).", "rev-vdW-DF2 band between two minima in VASP, with the learned potential PET-MAD choosing the steps, 2 runs (49 atoms): 707 to 5,882 s each on 32 vCPUs (AMD EPYC, Intel Xeon).", "rev-vdW-DF2 relaxations from a saddle's two sides in VASP, with the learned potential PET-MAD choosing the steps, 2 runs (49 atoms): 1,229 to 3,315 s each on 16 vCPUs (AMD EPYC, Intel Xeon).", "rev-vdW-DF2 relaxation of a molecule, and its single points in four functionals, in VASP, 2 runs (2 atoms): 132 to 182 s each on 16 vCPUs (AMD EPYC)."]}